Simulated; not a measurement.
{"formula": "TiAgIn", "space_group": "Cmcm", "property": "magnetic ground state among collinear orders", "method": {"name": "r²SCAN", "program": "dft", "known_error": "On metals with no moment on V to Ni or in an f shell in our tests, it told rightly whether a magnet has a net moment or is an antiferromagnet in 4 of 7, gave moments to 7 of 18 that have no magnetic order, and made weak magnets' moments several times too large. Its competing phases and elements may have used any of our builds. Put on one zero, their energies agreed within 0.13 meV per atom in nine of ten, but about one magnetic run in fifty ended in another state."}, "notes": ["The moments are spins alone, and a site's is that within a sphere whose radius is about 0.4 of its atom's shortest bond.", "r²SCAN can give a metal moments that are too large, or that the real one lacks, and can choose the wrong order."], "caution": "Some of these results are doubtful; see the notes after them.", "values": {"magnetic_order": "antiferromagnetic", "kind_of_order_is_decided_in_this_method": false, "net_moment_μB_per_formula_unit": 0.0, "site_moments_μB": {"Ti": [1.02, -1.02], "In": [0.03, -0.03]}, "list_of_orders": [{"order": "the ground state's order (spins opposed in none of the Ti–Ti pairs at 2.86 Å, none at 3.05 Å, none at 6.74 Å and all at 6.76 Å)", "energy_meV_per_magnetic_atom": -5.7}, {"order": "parallel spins", "energy_meV_per_magnetic_atom": 0}, {"order": "spins opposed in none of the Ti–Ti pairs at 2.86 Å, half at 3.05 Å, all at 6.74 Å and 1/4 at 6.76 Å", "energy_meV_per_magnetic_atom": 11.8}, {"order": "spins opposed in none of the Ti–Ti pairs at 2.86 Å, all at 3.05 Å, none at 6.74 Å and half at 6.76 Å", "energy_meV_per_magnetic_atom": 27}, {"order": "spins opposed in all of the Ti–Ti pairs at 2.86 Å, none at 3.05 Å, all at 6.74 Å and none at 6.76 Å", "energy_meV_per_magnetic_atom": 85}]}, "structure": {"cell": {"a": 3.049, "b": 15.444, "c": 4.77}, "sites": [["Ti", "4c", 0, 0.0512, 0.25], ["Ag", "4c", 0, 0.7183, 0.25], ["In", "4c", 0, 0.3855, 0.25]], "relaxed_in": "r²SCAN", "starting_structure": "a calculated one from the Alexandria database"}, "ground_state": {"method": "r²SCAN", "program": "dft", "energy_above_hull_meV_per_atom": 19}, "notes_on_the_results": {"notes": ["By their coarse meshes of k-points, the list's energies can be several meV off.", "The magnetic order is undecided, since the lowest states are too close to rank with confidence. One of them has a net moment of 1.2 μB per formula unit, and the values are for another. Spins are parallel out to 6.74 Å, and opposed in all of the Ti–Ti pairs at 6.76 Å and in none at 7.33 Å. The spins form (010) layers 1.6 to 6.1 Å apart, two up and two down.", "This is the lowest state found from ten collinear starts. The list's distances and energies, per Ti, are from rougher runs with fewer k-points, on the structure relaxed from parallel spins. With the full k-points, and relaxed only where that promised a gain, this state lies 1.5 meV per Ti below parallel spins. Relaxing this order promised next to no gain, so its structure is the one to which the parallel start relaxed. The list leaves out further states, from +29 up."]}}